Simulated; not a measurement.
{"formula": "Cu2CdGeSe4", "space_group": "I-42m", "property": "dielectric response", "method": {"name": "r²SCAN perturbation theory, at 0 K", "program": "dft", "known_error": "In our tests against measurements, in r²SCAN, electronic permittivities were typically 5% off (81 crystals)."}, "notes": ["The remaining notes are on the crystal's structure and ground state.", "r²SCAN puts Cu's and Ag's filled d levels too high, so such a compound's gap is typically 0.6 to 1.1 eV too narrow, and can close."], "caution": "The crystal's structure or ground state is in some doubt; see the notes after the results.", "values": {"static_permittivity": null, "electronic_permittivity": null, "ionic_permittivity": null, "refractive_index": null, "principal_refractive_indices": null, "birefringence": null, "reflectance_below_the_gap": null, "electronic_polarisability_Å3_per_formula_unit": null, "static_permittivity_tensor": null, "electronic_permittivity_tensor": null, "born_charges_e": null, "infrared_active_frequencies_cm-1": null, "permittivity_that_each_adds": null, "other_optical_frequencies_cm-1": null, "highest_polar_longitudinal_frequency_cm-1": null}, "structure": {"cell": {"a": 5.774, "c": 11.083}, "sites": [["Cu", "4d", 0, 0.5, 0.25], ["Cd", "2a", 0, 0, 0], ["Ge", "2b", 0, 0, 0.5], ["Se", "8i", 0.2306, 0.2306, 0.3647]], "relaxed_in": "r²SCAN", "starting_structure": "a calculated one from the Materials Project"}, "ground_state": {"method": "r²SCAN", "program": "dft", "energy_above_hull_meV_per_atom": 3, "magnetic_order": "none"}, "notes_on_the_results": {"notes": ["The numbers that follow are only as calculated, and are too unsure to count as results. In r²SCAN the least direct gap is only 0.16 eV, which is too small for us to rely on the response to a field. The response to a field didn't converge with the k-points. The DFT code puts the error of ε∞ at 16.", "Electronic permittivity ε∞, with the ions held: 11.68 in the plane of a and b and 13.62 along c, with a mean of 12.32. Well below the gap and above the vibrations, the mean gives a refractive index of 3.511, and the birefringence is 0.274, with the higher index for a field along c.", "Born charges in e, as means over directions: Cu +1.02, Cd +2.44 (principal values +1.97, +2.68 and +2.68), Ge +2.62, Se −1.78 (principal values −2.57, −1.66 and −1.11).", "Static permittivity, with the ions free and the cell held: 14.8 in the plane of a and b and 15.6 along c, with a mean of 15.0. Of the 2.72 that the ions add to the mean permittivity, 0.83 comes from the vibration at 179 cm⁻¹ (kinetic energy 62% Se, 24% Cu and 11% Cd), 0.50 from that at 247 cm⁻¹ (57% Ge and 43% Se) and 0.42 from that at 144 cm⁻¹ (48% Cu, 29% Cd and 16% Se). The lowest vibration that adds 0.1 or more is at 47 cm⁻¹ (35% Cd, 34% Se and 29% Cu), and adds 0.10. The polar vibrations' mean frequency, weighted by what each adds and taken over inverse squares, is 136 cm⁻¹.", "Optical vibrations at Γ, without the longitudinal shift, in cm⁻¹: 47* (×2), 65, 71*, 89* (×2), 140*, 144* (×2), 172, 175, 179* (×2), 187* (×2), 190, 192*, 198, 247* (×2), 264*. Those marked * are infrared-active. The lowest optical vibration's kinetic energy is 35% Cd, 34% Se and 29% Cu, and the highest one's 62% Ge and 37% Se. With the field that a long polar wave brings, the highest frequency in any direction is 271 cm⁻¹.", "The remaining notes are on the crystal's structure and ground state.", "Learned potentials relaxed some other structures of this formula and put them higher, and DFT didn't calculate them, so one may still be lower."]}, "run_times": {"this_property": ["r²SCAN DFPT Γ-point phonons, permittivity and Born charges with their ground state (8 atoms, 200 k-points, 800-point k-mesh for the field's response in a reduced basis): 6.5 min on 16 vCPUs (AMD EPYC).", "r²SCAN DFPT permittivity and Born charges with their ground state (8 atoms, 800 k-points, 1,920-point k-mesh for the field's response in a reduced basis): 8.4 min on 32 vCPUs (AMD EPYC).", "Together these used 6.2 vCPU-hours."]}}